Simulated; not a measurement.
{"title": "F₂ breaking the Si–Ge back bond of (*Ge)(*GeF)(*Si)SiF, on Si₀.₅Ge₀.₅(100)-(2×1), with one F on each dimer atom, at site 2", "sort": "cleavage of a back bond", "process": "chemical etching, by neutral molecules or atoms in a vacuum, with no ions, light or solvent", "equation": "(*Ge)(*GeF)(*Si)SiF + F₂(g) → (*GeF)(*Si)SiF₂ + *GeF", "notation": "A star marks an atom that is bound to the rest of the solid, a dot a dangling bond, and (g) one molecule or atom in the gas.", "surface": "Si₀.₅Ge₀.₅(100)-(2×1), with one F on each dimer atom. It was made from the H-ended face, with F in place of each H.", "molecules": ["F₂, fluorine"], "series": [{"series": "A molecule breaks one of a surface atom's bonds (the proton's relay: none; the surface: Si₀.₅Ge₀.₅(100)-(2×1), with one F on each dimer atom; the site: 2; the bond: to *Ge (a back bond); the atom's end groups: F; the atom's bonds to the solid: 3)", "what_changes": "the etchant", "here": "F₂"}, {"series": "A molecule breaks one of a surface atom's bonds (the etchant: F₂; the proton's relay: none; the surface: Si₀.₅Ge₀.₅(100)-(2×1), with one F on each dimer atom; the site: 2; the atom's end groups: F; the atom's bonds to the solid: 3; the kind of bond: one to the solid)", "what_changes": "the bond", "here": "to *Ge (a back bond)"}, {"series": "A molecule breaks one of a surface atom's bonds (the etchant: F₂; the proton's relay: none; the atom's end groups: F; the atom's bonds to the solid: 3; the kind of bond: one to the solid)", "what_changes": "the surface and its site, and where an atom has unlike bonds the one that breaks", "here": "Si₀.₅Ge₀.₅(100)-(2×1), with one F on each dimer atom; site 2; (*Ge)(*GeF)(*Si)SiF; bond to *Ge (a back bond)"}, {"series": "A molecule breaks one of a surface atom's bonds (the etchant: F₂; the proton's relay: none; the surface: Si₀.₅Ge₀.₅(100)-(2×1), with one F on each dimer atom; the site: 2; the atom's end groups at first: F; the kind of bond: one to the solid; the earlier steps' gas: F₂)", "what_changes": "the number of earlier steps on that atom, and where an atom has unlike bonds the one that breaks", "here": "0, (*Ge)(*GeF)(*Si)SiF, bond to *Ge (a back bond)"}, {"series": "A molecule breaks one of a surface atom's bonds (the etchant: X₂; the proton's relay: none; the surface: Si₀.₅Ge₀.₅(100)-(2×1), with one X on each dimer atom; the site: atom 49, (*Ge)(*GeX)(*Si)SiX; the bond: to *Ge (a back bond); the atom's end groups: X; the atom's bonds to the solid: 3)", "what_changes": "the halogen X", "here": "F"}], "method": {"slab": "The slab was cut from the bulk crystal, with 7 atomic layers and an H-capped back. The lowest 2 layers and their H are held. For this record DFT relaxed all but the 32 held atoms of the slab's 80 (Ge₂₈Si₂₈H₁₆F₈), in a periodic cell of 11.07 by 11.07 Å at 90° (1.22 nm²) that is 25 Å high. The cell's sides and the held atoms' places were set beforehand, with our DFT code, another plane-wave PAW code.", "dft": "Plane-wave PAW DFT in VASP 6.6.1, with a cutoff of 500 eV, a 2×2 mesh of k-points shifted from Γ by 0.5 and 0.5 of a step, Gaussian smearing of 0.01 eV and a dipole correction. Each gas is one molecule in a box, at the same cutoff. The PAW datasets are VASP's F_GW_new, Ge_GW, Ge_d, H_GW and Si, whose projectors are applied in real space on slabs. Of an element's two, the one with the d shell as valence is for its atoms in the bonds that the search named, those that leave, those bound to N, O or F before the step, and a gas's. Structures were converged on r²SCAN+rVV10's own forces, to 0.03 eV/Å unless a doubt says otherwise, by our optimiser, in which a learned potential only chooses the next point. Each energy is then a single point from a fresh start, with its total moment held at a whole number. Where a closed shell on a slab had orbitals that polarise easily, or a narrow gap, a start with opposed moments was tried too, and a triplet if that won, if the gap was narrow or, in r²SCAN+rVV10, if one atom had filled and empty levels close together. A molecule with a small gap was tried at other total moments. Other methods began from r²SCAN+rVV10's moments, and on a slab kept an open shell's total. The lowest state is given, and that search can miss a lower one. The values in HSE06-D3(BJ), rev-vdW-DF2 and RPBE are such single points on r²SCAN+rVV10's structures, and not those methods' own minima or saddles. RPBE has no dispersion term, so can put a state that dispersion binds, as it does a large adsorbed molecule, far too high. Short launches in RPBE start each run, seed its spins, and print the charges of r²SCAN+rVV10's orbitals, which they then hold still. Their energies and forces, of which VASP can warn, aren't used. HSE06's exact exchange is on VASP's coarser grid (PRECFOCK = Fast), which by an estimate puts about 1% of such cases off by 0.02 to 0.05 eV, or over 10% of a small value.", "search": "Paths were searched with the potential PET-MAD (PET-MAD-S 1.6, learned from r²SCAN without spin), with D3(BJ) added. From 1 choice of reacting atoms it relaxed 80 poses with the bonds half made, tried to climb from 16 of them to saddles, and drove the bonds from 26 other starts, and found 0 paths. A path, or another reaction altogether, may exist. Beside those counts, a second search from 40 new starts, with another learned potential, offered DFT no further path. Paths that begin after some other reaction were refused. That was so for 31 of the first search's tries, so another reaction may come first. Products with no other broken bond were also sought from every side of the bond. A further try sought open lines along which to lead the etchant to the bond, but none looked promising in PET-MAD, so DFT followed none.", "zero_point_terms": "They are harmonic, from the vibrations of 10 atoms at and around the reacting bonds, with all the others held. DFT's are from central differences of 0.03 Å, which soften the turning of an X–H, so that a free H₂'s or HF's reads up to about 200i cm⁻¹. "}, "known_errors": ["Where 17 saddles from the same search were set against experiments, mostly for small molecules on silicon and metals, r²SCAN+rVV10's energy from the gas was off by 0.38 eV on average (70% of their mean size), and too low in 16. Against seven measured activation energies of eliminations from silanes, halodisilanes and germanes in the gas, r²SCAN+rVV10 with zero-point terms was off by 0.18 eV on average (8%), and missed our mark on the changes between like reactions (0.28 eV off, or about 100% of their mean size). On those molecules ωB97M-V (7%) and CCSD(T) (5%) met our marks. The highest step of one atom's removal didn't predict the measured activation energies of eight whole etches of Si and SiO₂, and missed our mark. Three of those, all by halogens or their atoms, had a stage for which no path to a stable product was found, and the other five were off by 0.8 eV on average (about 80%). These checks, and any counts of repeated searches, are from calculations in our DFT code, another code. The quickest 26 of 28 steps that were searched afresh in both codes had the same sort of outcome, though in one a search found only a part of the path. Their r²SCAN+rVV10 barriers and other energies differed by a mean 0.018 eV (under 2%), and by at most 0.05 eV but for two reaction energies (0.13 and 0.28 eV), whose searches probably found different products. The other 2 weren't compared.", "In a random 44 steps with a whole barrier, a harder search from another seed moved that by a mean 0.04 eV (3%), and lowered no highest saddle by over 0.05 eV, but in two it found only a barrier 0.3 or 0.5 eV (5 or 48%) higher. Of eight with a partial or stray path, it lowered one by 1.05 eV (75% of those barriers' mean). Of 11 with no barrier, it gave a saddle in one. ", "Energies are electronic ones, extrapolated to no smearing, with no zero-point, thermal or entropy terms and no spin–orbit coupling. They hold for this slab and coverage, and the slab's size wasn't varied for this case."], "doubts": ["In this step both of the molecule's halves form new bonds. A step in which one atom is taken and the rest escapes as a radical wasn't searched, and may be easier.", "The alloy is one random arrangement, with each layer half Ge and every dimer Si–Ge, whereas Ge gathers at a real face."], "reacting_bonds": {"mechanism_searched": "The reacting Si atom gains F, and the Ge atom from which it parts gains F.", "where_the_product's_search_began": "directly", "bonds_to_form": ["Si49–F81", "Ge41–F82"], "bonds_to_break": ["F81–F82", "Si49–Ge41"]}, "outcome": "No path for this step was found, so the barrier is unknown. The search ended thus: “The search with the potential found no path.” The product is the lowest that a separate search with the potential found, relaxed by DFT.", "values": [{"quantity": "barrier", "definition": "No path was found.", "eV": null}, {"quantity": "reaction energy", "definition": "The energy of the surface after the step less that of the reactants apart. It's negative where the step releases energy.", "eV": {"r²SCAN+rVV10": -6.61, "HSE06-D3(BJ)": -6.27, "rev-vdW-DF2": -6.2, "RPBE": -5.53}, "agreement": "The slab's 3 methods with dispersion agree on the sign, and span 0.41 eV, or 6% of r²SCAN+rVV10's value. RPBE, without dispersion, has the same sign as r²SCAN+rVV10.", "zero_point_term_to_add_eV": {"r²SCAN+rVV10": 0.06}}], "states": {"about": "All of these are r²SCAN+rVV10's, unless a key names another method. An atom's number is its place in the cell, and a bonded neighbour is any atom within about 1.3 times the sum of the covalent radii, which at a saddle can be a mere contact. Energies count from the surface before the step, with any arriving gas far away. A slab's gap and edges are those of the whole thin slab at its k-points, surface states and underside included, so they aren't the material's own. Those points omit Γ, so they can overstate even the slab's gap, and serve only to compare states. Where a molecule has no bound empty level, its LUMO is a state of its box. The dipole is the whole cell's, and is positive where its positive end is on top. Bader's charges are left out where their basins were doubtful, and on a slab with covalent bonds between like atoms, where their signs can mislead. Hirshfeld's are on another scale, and are usually several times smaller. ", "in_order": [{"state": "the surface before the step", "is": "a minimum", "lengths_Å": {"Si49–Ge41": 2.39}, "bonded_neighbours_Å": {"Ge41": "Si49 2.39, Ge56 2.44, Ge33 2.44, Ge36 2.45", "Si49": "F73 1.59, Si42 2.35, Ge41 2.39, Ge52 2.47"}, "hirshfeld_charges_e": {"Ge41": -0.01, "Si49": 0.22}, "gap_eV": {"r²SCAN+rVV10": 1.41, "HSE06-D3(BJ)": 1.82}, "band_edges_from_the_vacuum_eV": {"r²SCAN+rVV10": {"highest_filled": -7.05, "lowest_empty": -5.64}, "HSE06-D3(BJ)": {"highest_filled": -7.36, "lowest_empty": -5.54}}, "dipole_e_Å": -1.4}, {"state": "the arriving gas", "is": "a molecule of F₂", "lengths_Å": {"F81–F82": 1.4}, "bonded_neighbours_Å": {"F81": "F82 1.40", "F82": "F81 1.40"}, "hirshfeld_charges_e": {"F81": 0.0, "F82": 0.0}, "homo_lumo_gap_eV": {"r²SCAN+rVV10": 4.66, "HSE06-D3(BJ)": 7.13}}, {"state": "the surface after the step", "is": "a minimum", "energy_eV": -6.61, "lengths_Å": {"Si49–F81": 1.58, "Ge41–F82": 1.81, "F81–F82": 2.43, "Si49–Ge41": 3.83}, "bonded_neighbours_Å": {"Ge41": "F82 1.81, Ge33 2.40, Ge36 2.42, Ge56 2.43", "Si49": "F81 1.58, F73 1.62, F82 2.23, Si42 2.40, Ge52 2.45", "F81": "Si49 1.58", "F82": "Ge41 1.81, Si49 2.23"}, "hirshfeld_charges_e": {"Ge41": 0.16, "Si49": 0.35, "F81": -0.17, "F82": -0.17}, "gap_eV": {"r²SCAN+rVV10": 1.64, "HSE06-D3(BJ)": 2.06}, "band_edges_from_the_vacuum_eV": {"r²SCAN+rVV10": {"highest_filled": -7.17, "lowest_empty": -5.53}, "HSE06-D3(BJ)": {"highest_filled": -7.48, "lowest_empty": -5.43}}, "dipole_e_Å": -1.48, "other_bonds_since_the_reactants": "Si49–F82 formed"}]}, "structures": {"about": "Positions in Å of the reacting groups and the atoms that hold them, with the vacuum along +z. The minima and saddles are r²SCAN+rVV10's. The slab is periodic in its plane, so two bonded atoms may be printed a cell apart.", "the surface before the step": "Ge33 2.73 5.49 12.60; Ge36 5.53 2.78 12.41; Ge41 4.21 4.12 13.98; Si42 6.96 6.85 13.84; Si49 6.05 5.11 15.14; Ge52 7.76 3.33 15.13; Ge56 3.26 2.17 15.12; F73 5.70 5.54 16.63", "the surface after the step": "Ge33 2.63 5.51 12.49; Ge36 5.56 2.76 12.36; Ge41 3.96 3.94 13.73; Si42 7.07 6.89 14.02; Si49 6.81 5.37 15.85; Ge52 7.83 3.24 15.22; Ge56 3.24 2.11 15.16; F73 8.12 5.73 16.74; F81 5.68 5.46 16.96; F82 4.94 5.16 14.66"}, "run_times": ["r²SCAN+rVV10 relaxation in VASP, with the learned potential PET-MAD choosing the steps (80 atoms): 667 s on 16 vCPUs (AMD EPYC).", "r²SCAN+rVV10 single point in VASP, after a rough start in RPBE, 10 runs (80 to 82 atoms): 246 to 1,017 s each on 32 vCPUs (AMD EPYC).", "search for the step's paths with the learned potential PET-MAD and D3(BJ), 2 runs (82 atoms): 1,114 to 3,307 s each on 16 vCPUs (AMD EPYC).", "starts for a second search with the learned potential PET-MAD and D3(BJ), 2 runs (82 atoms): 213 to 259 s each on 8 vCPUs (AMD EPYC).", "searches for saddles and their ends with a learned potential, and not DFT, 2 runs (82 atoms): 32 to 197 s each on one shared H100.", "search for the lowest product with the learned potential PET-MAD and D3(BJ) (82 atoms): 189 s on 16 vCPUs (AMD EPYC).", "r²SCAN+rVV10 relaxation in VASP, with the learned potential PET-MAD choosing the steps, 6 runs (80 to 82 atoms): 502 to 1,011 s each on 32 vCPUs (AMD EPYC, Intel Xeon).", "r²SCAN+rVV10 relaxation of a molecule in VASP, with the learned potential PET-MAD choosing the steps (2 atoms): 123 s on 8 vCPUs (AMD EPYC).", "r²SCAN+rVV10 single point of a molecule in VASP, after a rough start in RPBE (2 atoms): 95 s on 8 vCPUs (AMD EPYC).", "rev-vdW-DF2 single point of a molecule in VASP, after a rough start in RPBE (2 atoms): 82 s on 8 vCPUs (AMD EPYC).", "RPBE single point of a molecule in VASP, after a rough start in RPBE (2 atoms): 48 s on 8 vCPUs (AMD EPYC).", "HSE06-D3(BJ) single point of a molecule in VASP, after a rough start in RPBE (2 atoms): 30 s on 8 vCPUs (AMD EPYC).", "rev-vdW-DF2 single point in VASP, after a rough start in RPBE, 5 runs (80 to 82 atoms): 251 to 3,162 s each on 16 vCPUs (AMD EPYC).", "RPBE single point in VASP, after a rough start in RPBE, 5 runs (80 to 82 atoms): 193 to 1,192 s each on 16 vCPUs (AMD EPYC).", "HSE06-D3(BJ) single point in VASP, after a rough start in RPBE, 5 runs (80 to 82 atoms): 735 to 2,278 s each on 32 vCPUs (AMD EPYC, Intel Xeon).", "r²SCAN+rVV10 force constants by finite differences in VASP, 5 runs (80 to 82 atoms): 4,283 to 6,832 s each on 32 vCPUs (AMD EPYC).", "r²SCAN+rVV10 force constants by finite differences in VASP (2 atoms): 323 s on 8 vCPUs (AMD EPYC).", "r²SCAN+rVV10 search for saddles and their ends in VASP, with the learned potential PET-MAD choosing the steps (82 atoms): 40,836 s on 32 vCPUs (AMD EPYC).", "search for open lines to the bond with the learned potential PET-MAD and D3(BJ) (82 atoms): 448 s on 16 vCPUs (AMD EPYC).", "search for an intact product with the learned potential PET-MAD and D3(BJ) (82 atoms): 259 s on 16 vCPUs (AMD EPYC)."]}